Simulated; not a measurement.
{"formula": "Lu(SeO3)F", "space_group": "P2_1/c", "property": "band gap under pressure", "method": {"name": "r²SCAN, from cells of slightly less and more volume with the shape and atoms relaxed, at 0 K", "program": "dft", "known_error": "In our tests of r²SCAN on nine mostly stiff crystals without moments, the gap's dE/d ln V was on average 1.0 eV from the measured one and its dE/dP 7 meV per GPa, though a soft crystal's error per GPa can be many times that."}, "notes": ["The remaining notes are on the crystal's structure and ground state.", "The gap in r²SCAN is typically 20 to 30% too narrow, by our tests."], "caution": "Some of these results are doubtful; see the notes after them.", "values": {"gap_slope_with_pressure_meV_per_GPa": -6.5, "gap_slope_with_log_volume_eV": 0.46, "least_direct_gap_slope_with_log_volume_eV": 0.7, "hydrostatic_bulk_modulus_GPa": 70.5}, "structure": {"cell": {"a": 6.493, "b": 6.845, "c": 7.071, "beta": 98.32}, "sites": [["Lu", "4e", 0.137, 0.1407, 0.3255], ["Se", "4e", 0.3538, 0.6195, 0.2897], ["O", "4e", 0.1746, 0.0302, 0.6476], ["O", "4e", 0.1773, 0.6923, 0.7788], ["O", "4e", 0.4813, 0.1853, 0.3619], ["F", "4e", 0.1625, 0.119, 0.0259]], "relaxed_in": "r²SCAN", "starting_structure": "a calculated one from the Materials Project"}, "ground_state": {"method": "r²SCAN", "program": "dft", "energy_above_hull_meV_per_atom": 6, "band_gap_eV": 4.84, "magnetic_order": "none"}, "notes_on_the_results": {"notes": ["With 2% less and more volume (steps of 0.02 in ln V), and the shape and atoms relaxed, the pressure changes by +1.50 and −1.32 GPa, which is a bulk modulus of 70.5 GPa. Each 1% of volume changes a by 0.19%, b by 0.45% and c by 0.31%, and the angles too.", "The r²SCAN gap changes by −10 meV when squeezed and by +8 meV when stretched, so dE/d ln V is 0.46 eV and dE/dP is −6.5 meV per GPa.", "The least direct gap changes by −16 meV when squeezed and by +12 meV when stretched, so its dE/d ln V is 0.70 eV and its dE/dP is −10.0 meV per GPa.", "A slope of under 1 eV in the volume is within the method's error, so even its sign is unsure."]}, "run_times": {"this_property": ["r²SCAN relaxation in a fixed cell, 7 runs (24 atoms, 126 k-points): from 21 s (5 steps) to 1.8 min (6 steps) on 16 vCPUs, summing to 5.7 min.", "r²SCAN single point with band energies, 3 runs (24 atoms, 36 k-points): from 17 s to 24 s (both of those: bands at 51 k-points) on 16 vCPUs (Intel Xeon), summing to 60 s.", "Together these used 1.8 vCPU-hours."]}}